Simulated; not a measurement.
{"formula": "Ti5Rh4Au", "space_group": "Pmmm", "property": "magnetic ground state among collinear orders", "method": {"name": "r²SCAN", "program": "dft", "known_error": "On metals with no moment on V to Ni or in an f shell in our tests, it told rightly whether a magnet has a net moment or is an antiferromagnet in 4 of 7, gave moments to 7 of 18 that have no magnetic order, and made weak magnets' moments several times too large. Its competing phases and elements may have used any of our builds. Put on one zero, their energies agreed within 0.13 meV per atom in nine of ten, but about one magnetic run in fifty ended in another state."}, "notes": ["The moments are spins alone, and a site's is that within a sphere whose radius is about 0.4 of its atom's shortest bond.", "A label such as Ti2 counts that element's sites, in the structure's order.", "The values with spin–orbit coupling rest on a further run, with no atom moved and the spins started along c. All the others leave it out.", "r²SCAN can give a metal moments that are too large, or that the real one lacks, and can choose the wrong order."], "caution": "Some of these results are doubtful; see the notes after them.", "values": {"magnetic_order": "antiferromagnetic", "kind_of_order_is_decided_in_this_method": false, "net_moment_μB_per_formula_unit": 0.0, "site_moments_μB": {"Ti2": [0.64, -0.64], "Au1": [0.04, -0.04]}, "with_spin_orbit": {"sizes_of_spin_moments_μB": {"Ti": {"from": 0.0, "to": 0.62}}}, "without_it_on_the_same_k_points": {"sizes_of_spin_moments_μB": {"Ti": {"from": 0.0, "to": 0.64}}}, "list_of_orders_from_another_structure_or_filling": [{"order": "spins opposed in none of the Ti–Ti pairs at 2.94 Å, all at 3.94 Å and none at 6.81 Å (0.6 μB on Ti)", "energy_meV_per_magnetic_atom": -1.4}, {"order": "parallel spins (0.6 μB on Ti)", "energy_meV_per_magnetic_atom": 0}, {"order": "spins opposed in none of the Ti–Ti pairs at 2.94 Å, all at 3.94 Å and half at 6.81 Å (0.6 μB on Ti)", "energy_meV_per_magnetic_atom": 3.6}, {"order": "spins opposed in none of the Ti–Ti pairs at 2.94 Å, all at 3.94 Å and all at 6.81 Å (0.6 μB on Ti)", "energy_meV_per_magnetic_atom": 6.4}]}, "structure": {"cell": {"a": 2.937, "b": 5.915, "c": 17.481}, "sites": [["Ti", "2m", 0, 0.2336, 0], ["Ti", "4u", 0, 0.2374, 0.3871], ["Ti", "4u", 0, 0.2627, 0.1933], ["Rh", "2s", 0.5, 0, 0.1068], ["Rh", "2s", 0.5, 0, 0.2809], ["Rh", "2t", 0.5, 0.5, 0.0884], ["Rh", "2t", 0.5, 0.5, 0.2936], ["Au", "1d", 0.5, 0, 0.5], ["Au", "1h", 0.5, 0.5, 0.5]], "relaxed_in": "r²SCAN", "starting_structure": "a calculated one from the Alexandria database"}, "ground_state": {"method": "r²SCAN", "program": "dft", "energy_above_hull_meV_per_atom": 25}, "notes_on_the_results": {"notes": ["By their coarse meshes of k-points, the list's energies can be several meV off.", "The runs in the list of orders had another structure, spin state or filling of the orbitals than the ground state, so their energies don't measure the coupling of its spins.", "The crystal's relaxation began in space group P4/mmm with 10 atoms in the primitive cell, and didn't keep that symmetry.", "The magnetic order is undecided, since the lowest states are too close to rank with confidence. One of them has a net moment of 1.7 μB per formula unit, and the values are for another. Spins are parallel out to 2.94 Å, and opposed in all of the Ti2–Ti2 pairs at 3.11 Å and in none at 3.95 Å. The spins form (010) layers 2.8 to 3.1 Å apart, two up and two down. In the usual tetragonal axes of the undistorted crystal, they are (100) layers.", "This is the lowest state found from 20 collinear starts. The list's distances and energies, per magnetic atom, are from rougher runs with fewer k-points, on the structure to which parallel spins first relaxed. The order that ends lowest has 1/4 at 2.94 Å and none at 3.94 Å opposed. With the two compared states relaxed and with the full k-points, this state lies 0.8 meV per magnetic atom below parallel spins. The order that is lowest in the list ends 14.9 meV per magnetic atom above this one. It seems to lack the change of structure that this one has. So that difference may be no coupling of the spins, and the pattern of the opposed spins is in doubt. The list leaves out further states, from +9.1 up. The atoms that count as magnetic here are 2/5 of the Ti.", "This order ends lower than any in the list, after a relaxation that shifts atoms by up to 0.25 Å.", "Parallel spins gain 12.5 meV per magnetic atom when they are relaxed from this order's own structure. The comparison of the orders is with that state, on a finer k-mesh than the other final runs', on whose own mesh it lies 1.0 meV per magnetic atom above this one."]}}